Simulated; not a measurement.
{"formula": "WCoRu", "space_group": "Ima2", "property": "magnetic ordering temperature, exchange couplings and magnons", "method": {"name": "r²SCAN linear response, with a classical Monte Carlo", "program": "The DFT code and UppASD 6.0.2"}, "notes": ["The spins are turned slightly, with all the electrons free to relax, and the energy is mapped on E = −Σ J e·e over pairs of unit vectors, so a positive J favours parallel spins.", "The model leaves out anisotropy, which can hold a collinear order against a small gain.", "The Curie–Weiss temperature is much rougher than an ordering temperature, and can have the wrong sign where couplings compete.", "A coupling's neighbours are the number of such pairs that an atom of its first site has, on average.", "The values leave out spin–orbit coupling.", "The remaining notes are on the crystal's structure and ground state.", "r²SCAN puts the magnetic metals Cr, Fe and Co too low in energy beside many of their compounds, so one that has been made can seem unstable, most of all where that element is among its competing phases."], "caution": "Some of these results are doubtful; see the notes after them.", "structure": {"cell": {"a": 4.667, "b": 5.905, "c": 5.768}, "sites": [["W", "4b", 0.25, 0.1536, 0], ["Co", "4a", 0, 0, 0.3493], ["Ru", "4b", 0.25, 0.652, 0.2067]], "relaxed_in": "r²SCAN", "starting_structure": "a calculated one from the Alexandria database"}, "values": {"curie_temperature_K": null, "mean_field_temperature_K": null, "curie_weiss_temperature_K": 14, "model_keeps_the_order": false, "magnon_bandwidth_meV": null, "mean_spins_with_what_they_induce_μB": {"Co": 0.54}, "chief_couplings": [{"pair": "Co–Co", "distance_Å": 2.33, "neighbours": 2, "J_meV": -1.01}, {"pair": "Co–Co", "distance_Å": 4.13, "neighbours": 4, "J_meV": 0.11}, {"pair": "Co–Co", "distance_Å": 4.67, "neighbours": 2, "J_meV": -0.3}, {"pair": "Co–Co", "distance_Å": 4.74, "neighbours": 4, "J_meV": 0.7}, {"pair": "Co–Co", "distance_Å": 4.74, "neighbours": 4, "J_meV": 0.16}, {"pair": "Co–Co", "distance_Å": 6.23, "neighbours": 8, "J_meV": 0.32}, {"pair": "Co–Co", "distance_Å": 6.23, "neighbours": 4, "J_meV": -0.25}, {"pair": "Co–Co", "distance_Å": 7.0, "neighbours": 2, "J_meV": 1.02}, {"pair": "Co–Co", "distance_Å": 9.33, "neighbours": 2, "J_meV": -0.42}]}, "ground_state": {"method": "r²SCAN", "program": "dft", "energy_above_hull_meV_per_atom": 119, "magnetic_order": "ferromagnetic", "kind_of_order_is_decided_in_this_method": false}, "notes_on_the_results": {"notes": ["In this calculation it is a metal. The moment on Ru (0.15 μB) counts as induced, and not as a spin. Induced moments are by Hirshfeld's partitioning.", "All of one atom's couplings add up to: Co +3.65 meV. The model fades them out between 12 and 24 Å, and each sum is of the faded ones, though the chief couplings are given whole. Couplings that aren't listed change these sums markedly.", "Cooled in UppASD, the model ends in a spiral with a period of about 5.2 Å, 1.5 meV per spin below this order. That gain is 45.1% of the cooled state's energy. In that state the Co–Co pairs at 4.74 Å that are parallel in this order have a mean cosine of 0.00, and the Co–Co pairs at 6.23 Å that are parallel in this order have a mean cosine of +0.16.", "In a classical Monte Carlo (UppASD) the cooled state orders at 18 K, against 25 K in mean field. Since that state isn't the collinear order that was calculated, neither of its temperatures is given as a value. Couplings from small turns may not hold so far from the calculated order, so they suggest only that turning some spins would lower it. Moments this small change their size as they turn, which the model leaves out, so the temperatures may be wrong by a factor of two or more.", "The response is on a k-mesh of 1,215 points, with a smearing of 0.1 eV.", "A metal's distant couplings converge slowly. In our test on 142 metals of up to 16 atoms, by the force theorem, a k-mesh 1.5 times as fine, with the couplings faded out by 36 Å, changed the mean-field temperature by a median 1%. It changed those stiffnesses and magnon speeds that we would give as values by a median 3%, and one in ten by over 14%, and it reversed the order's stability against small turns in 9 of the metals.", "The remaining notes are on the crystal's structure and ground state.", "The magnetic order is undecided, since the lowest states are too close to rank with confidence. DFT often gives a metal weak moments that the real one lacks, so this one's may not be real."]}, "run_times": {"this_property": ["r²SCAN single point (6 atoms, 192 k-points, spin-polarised, light settings): 13 s on 4 vCPUs (Intel Xeon).", "r²SCAN single point with exchange couplings (6 atoms, 1,215 k-points, spin-polarised): 27 min on 16 vCPUs (Intel Xeon).", "UppASD, classical Heisenberg Monte Carlo temperature scan with the model's ground state (2 spins and 1,464 couplings per cell, supercells of some thousands of spins): 10 min on 4 vCPUs (AMD EPYC).", "Together these used 8.0 vCPU-hours."]}}